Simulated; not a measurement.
{"formula": "AuGeSi", "space_group": "Amm2", "property": "optical response and colour of a metal", "method": {"name": "r²SCAN", "program": "dft", "known_error": "In our tests on 21 metals, its reflectance near 633 nm missed the measured one by 4 percentage points in the median, but by 19 to 28 in copper, TiN and AuAl₂, and in an earlier test by 38 in VN."}, "notes": ["The spectrum is that of independent particles, without local fields or spin–orbit coupling. The free electrons' damping isn't calculated, but taken as 0.1 eV. The transitions between bands are smeared by 0.1 eV, and their lifetimes, which would smooth peaks and dips, are left out.", "A reflectance is a flat surface's at normal incidence, and the colour is that of its mirror reflection in daylight. They and ε are means over polarisations. The film is free-standing and has that mean ε, and the sunlight is AM1.5G. The sphere is far smaller than the wavelength, and a value for a range is a mean over photon energy.", "r²SCAN puts the filled d bands of Au too high, so any transitions from them begin too low, in a true metal by some tenths of an eV.", "The lowest plasmon is taken as the first energy at which ε₁ rises through zero with an ε₂ under 2, or under 5 if that zero is sharp. The strongest peak of energy loss can lie far higher. Over 8 eV ε₁ often grazes zero, so the plasmon can be many eV wide, and another zero could have counted. Its energy hasn't been tested against measurement."], "values": {"unscreened_plasma_energy_of_free_electrons_eV": 4.35, "least_unscreened_plasma_energy_over_polarisations_eV": 1.96, "polarisation_of_plasmon_and_onset": "along a", "lowest_plasmon_eV": 12.51, "interband_onset_eV": 0.88, "reflectance_percent": {"450 nm": 50, "550 nm": 42, "633 nm": 41, "650 nm": 41}, "permittivity_at_633_nm": {"ε1": 11, "ε2": 12}, "interband_ε2": {"0.5 eV": 0.02, "0.75 eV": 1.1, "1 eV": 2.8, "1.25 eV": 7.5, "1.5 eV": 10, "2 eV": 12, "3 eV": 15, "5 eV": 9.3}, "colour_CIELAB": {"L*": 71, "a*": 2, "b*": -7, "C*": 8}, "sunlight_absorbed_by_an_opaque_piece_percent": 56, "daylight_through_a_10_nm_film_percent": 32, "width_of_hyperbolic_range_eV": 0.44, "absorption_of_a_small_sphere_in_water_um2_per_um3": {"400 to 700 nm": 8.0, "700 to 1350 nm": 4.6}, "mean_interband_ε2_from_800_to_2500_nm": 4.4}, "structure": {"cell": {"a": 3.163, "b": 3.895, "c": 10.451}, "sites": [["Au", "2a", 0, 0, 0], ["Ge", "2b", 0.5, 0, 0.1932], ["Si", "2b", 0.5, 0, 0.8243]], "relaxed_in": "r²SCAN", "starting_structure": "a calculated one from the Alexandria database"}, "ground_state": {"method": "r²SCAN", "program": "dft", "energy_above_hull_meV_per_atom": 84, "magnetic_order": "none"}, "notes_on_the_results": {"notes": ["The free electrons' plasma energy is 4.35 eV (6.2 along a, 2.0 along b and 3.9 along c). The plasmon is given for light polarised along a, where the crystal conducts best. That polarisation's ε₁ first rises through zero at 1.19 eV, but with an ε₂ of 11 that is too damped to count as a plasmon. The lowest zero that is sharp, or has little loss, is the plasmon at 12.51 eV. By axis, the lowest plasmons are: none under 8 eV (a zero at 1.19 eV is too damped) along a, 0.56 eV along b and none under 8 eV (a zero at 0.78 eV is too damped) along c.", "Up to 8 eV, the mean ε₂ of the transitions between bands has local peaks of 19 at 2.7 eV and 18 at 3.5 eV. For light polarised along a, the ε₂ of the transitions between bands first reaches 1 at 0.88 eV. A clear window, in which it stays under 1 just above the plasmon, is looked for only where the plasmon lies under 5 eV.", "At 633 nm, by axis, ε is 6.6 + 16i along a, 13 + 2.3i along b and 13 + 17i along c. Depending on the polarisation, it reflects 45% along a, 32% along b and 46% along c, a contrast of 14 points.", "Between 0.5 and 5 eV, a small sphere of it in water absorbs with its most prominent peak at 0.50 eV, where its cross-section for each volume is 6.1 μm² per μm³ and ε is −3.2 + 3.0i for the polarisation that absorbs most. By 5 eV that cross-section has risen further, to 58. The sphere's plasmon needs ε₁ near −3.5 and a small ε₂.", "From 0.62 eV to 1.06 eV the crystal is hyperbolic: ε₁ is negative for one polarisation and positive for another, and in both larger in size than ε₂. The loss matters least at 0.88 eV, where ε is −26 + 6.5i along a, 6.7 + 1.7i along b and 5.3 + 5.6i along c. Its lower end is set by the positive ε₁, and just beyond it ε is 1.9 + 1.9i along b. Its upper end is set by the negative ε₁, and just beyond it ε is −7.0 + 7.4i along a."]}, "run_times": {"this_property": ["r²SCAN single point with independent-particle optics (3 atoms, 972 k-points, 39 bands, k·p interpolation between the k-points): 38 s on 4 vCPUs (AMD EPYC)."]}}